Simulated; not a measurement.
{"title": "SiHCl* → SiH* + Cl*, bridging neighbouring atoms of two dimers in one row (Si and Si) on Si₀.₅Ge₀.₅(001)-2×1, strained to the lattice of Si (−2.0%)", "sort": "decomposition of an adsorbed fragment", "process": "epitaxy on Si₀.₅Ge₀.₅ from the vapour, or its doping, pretreatment or contamination", "equation": "SiHCl* → SiH* + Cl*", "surface": "Si₀.₅Ge₀.₅(001)-2×1, strained to the lattice of Si (−2.0%): rows of dimers, eight to a cell. It is clean but for the reacting site. The site is neighbouring atoms of two dimers in one row (Si and Si), which the group bridges. In the equation, * marks a group on the surface.", "series": [{"series": "decomposition of an adsorbed fragment, as the reaction changes (crystal: Si₀.₅Ge₀.₅; face: (001)-2×1; cover of the other sites: none; strain: that of growth on Si; bridging neighbouring atoms of two dimers in one row (Si and Si))", "what_changes": "the reaction", "here": "SiHCl* → SiH* + Cl*"}, {"series": "decomposition of an adsorbed fragment, as the crystal changes (reaction: SiHCl* → SiH* + Cl*; face: (001)-2×1; cover of the other sites: none; strain: that of growth on Si; bridging neighbouring atoms of two dimers in one row (Si and Si))", "what_changes": "the crystal", "here": "Si₀.₅Ge₀.₅"}, {"series": "decomposition of an adsorbed fragment, as the site changes (reaction: SiHCl* → SiH* + Cl*; crystal: Si₀.₅Ge₀.₅; face: (001)-2×1; cover of the other sites: none; strain: that of growth on Si)", "what_changes": "the site", "here": "bridging neighbouring atoms of two dimers in one row (Si and Si)"}], "method": {"slab": "The slab has 7 atomic layers, and was built, before its strain, at the weighted mean of the r²SCAN+rVV10 lattice constants of Si and Ge. Its atoms are in one fixed random arrangement, apart from the site's, and other arrangements would give other values. Its lowest two layers are held, as is the underside's ending of H. The top's reconstruction and cover were chosen, and weren't tested against others. For this record DFT relaxed all but the 64 held atoms of the slab's 147 (Ge₅₆Si₅₇H₃₃Cl), in a periodic cell of 15.37 by 15.37 Å at 90° (2.36 nm²) that is 25 Å high.", "dft": "Plane-wave PAW DFT in our DFT code, with a cutoff of 510 eV (around which the plane waves fade out), the single k-point (0.25, 0.25), Gaussian smearing of 0.02 eV and a dipole correction. Structures were converged on r²SCAN+rVV10's own forces, to 0.03 eV/Å unless a doubt says otherwise, by our optimiser, in which a learned potential only chooses the next point. Each energy is then a single point with a search for lower electronic states, magnetic ones included. The values in HSE06-D3(BJ), rev-vdW-DF2 and RPBE are such single points on r²SCAN+rVV10's structures, and not those methods' own minima or saddles. RPBE has no dispersion term, so can put a state that dispersion binds, as it does a large adsorbed molecule, far too high.", "search": "Paths were searched with the potential PET-MAD (PET-MAD-S 1.6, learned from r²SCAN without spin), with D3(BJ) added. From 4 choices of reacting atoms it relaxed 109 poses with the bonds half made, tried to climb from 10 of them to saddles, and drove the bonds from 10 other starts, and found 14 paths, repeats included. The choices were of these sorts: the group's Cl moves to a surface Ge atom that is bonded to its site; the group's Cl moves to a surface Ge atom that is three or more bonds from its site; the group's Cl moves to a surface Si atom that is three or more bonds from its site. 3 of the lowest paths were then tried in DFT. The record gives one that runs downhill from the gas if there is one, and otherwise the lowest, preferring those without side reactions. Each saddle has a negative curvature in DFT, and was followed down on both sides. A lower path, or another reaction altogether, may exist.", "zero_point_terms": "They are harmonic, from the vibrations of 9 atoms at and around the reacting bonds, with all the others held. Each is for r²SCAN+rVV10's own states, and needn't suit a method whose value is between others. ", "warnings": "The optimiser's points go through the program's interface for dynamics, which can warn of a trajectory's energy whenever the search jumps to an unrelated structure. A real change of electronic state at a given structure shows against its single point, and is then listed as a doubt."}, "known_errors": ["This sort of step missed our check against measurements. Against a barrier that we estimated from the measured lifetime of SiH₃ on Si(001) and an assumed prefactor, with zero-point terms added and the lowest of our mechanisms, r²SCAN+rVV10 was 0.34 eV too low (36% of its size). On the same structures the error was 0.34 eV (37%) in HSE06-D3(BJ), 0.53 eV (56%) in rev-vdW-DF2, 0.40 eV (43%) in RPBE.", "In 94 random steps of this kind, a second search with two to four times the tries found a path more than 0.1 eV lower, or one with no barrier, in 6, where barriers averaged 1.0 eV. Six slower ones hadn't ended, and neither search can find a mechanism that wasn't among its routes.", "On our structures, mostly of non-metals, VASP's single points repeated 133 of r²SCAN+rVV10's barriers to 0.008 eV on average (1% of their mean size), and 159 reaction energies to 0.012 eV (1%). A finer k-mesh moved such values by under 0.01 eV on average (under 1%), and by 0.17 eV at most.", "Energies are electronic ones, extrapolated to no smearing, with no zero-point, thermal or entropy terms and no spin–orbit coupling. They hold for this slab and coverage, and the slab's size wasn't varied for this case."], "doubts": ["Some of these results are doubtful; see the notes after them."], "reacting_bonds": {"site_and_mechanism": "the group's Cl moves to a surface Si atom that is three or more bonds from its site", "bonds_to_form": ["Cl146–Si10"], "bonds_to_break": ["Si145–Cl146"]}, "outcome": "One saddle was found on the path.", "values": [{"quantity": "barrier", "definition": "The energy of the saddle less that of the surface before the step. The path itself starts 0.51 eV above the latter, and no barrier between those two was calculated.", "eV": null}, {"quantity": "reverse barrier", "definition": "The energy of the saddle less that of the path's end.", "eV": null}, {"quantity": "reaction energy", "definition": "The energy of the path's end less that of the surface before the step. It's negative where the step releases energy. The product is the minimum in which this path ends, relaxed again from a start with unpaired spins, and may not be the lowest.", "eV": {"r²SCAN+rVV10": 0.04, "HSE06-D3(BJ)": 0.2, "rev-vdW-DF2": 0.3, "RPBE": 0.35}, "agreement": "The slab's 3 methods with dispersion agree on the sign, and span 0.26 eV. RPBE, without dispersion, has the same sign as r²SCAN+rVV10.", "zero_point_term_to_add_eV": {"r²SCAN+rVV10": -0.01}}], "notes": ["A separate search over sites and conformers found no product of this equation alone that lies more than 0.05 eV below this path's.", "Some of this surface's bare mixed dimers have Si up, as a row's tilts were started alternating. ", "No rate is given, since the barrier or the vibrations that were calculated don't support one.", "HSE06-D3(BJ)'s values are less sure, since the program warned of the surface before the step, the saddle and the path's end (dispersion reference change, gap may close)."], "states": {"about": "All of these are r²SCAN+rVV10's, unless a key names another method. An atom's number is its place in the cell, and a bonded neighbour is any atom within about 1.3 times the sum of the covalent radii, which at a saddle can be a mere contact. Energies count from the surface before the step, with any arriving gas far away. An imaginary wavenumber is from DFT's curvature along a direction that the optimiser's model gave, so its size is a lower limit. Stiff vibrations are the harmonic ones above 1300 cm⁻¹, of the atoms around the reacting bonds alone. Bader's charges are left out where their basins were doubtful, and on a slab with covalent bonds between like atoms, where their signs can mislead. Löwdin's are on another scale, and are too positive by the electrons that their orbitals miss, as their mean shows. Atoms' moments are Hirshfeld's. A slab's gap and edges are those of the whole thin slab at its k-points, surface states and underside included, so they aren't the material's own. Those points omit Γ, so they can overstate even the slab's gap, and serve only to compare states. The dipole is the whole cell's, and is positive where its positive end is on top.", "in_order": [{"state": "the surface before the step", "is": "a minimum", "energy_eV": 0.0, "lengths_Å": {"Cl146–Si10": 4.21, "Si145–Cl146": 2.08}, "stiff_vibrations_per_cm": [2170], "bonded_neighbours_Å": {"Si10": "Si26 2.32, Si9 2.34, Ge22 2.35", "Si145": "H147 1.49, Cl146 2.08, Si15 2.39, Si11 2.41", "Cl146": "Si145 2.08"}, "loewdin_charges_e": {"Si10": 0.25, "Si145": 0.55, "Cl146": -0.23, "mean of all atoms": 0.04}, "gap_eV": {"r²SCAN+rVV10": 0.78, "HSE06-D3(BJ)": 1.16}, "band_edges_from_the_vacuum_eV": {"r²SCAN+rVV10": {"highest_filled": -5.23, "lowest_empty": -4.45}, "HSE06-D3(BJ)": {"highest_filled": -5.38, "lowest_empty": -4.21}}, "dipole_e_Å": -0.21}, {"state": "the path's start", "is": "a minimum", "energy_eV": 0.51, "lengths_Å": {"Cl146–Si10": 4.05, "Si145–Cl146": 2.08}}, {"state": "the saddle", "is": "a saddle", "energy_eV": 1.31, "lengths_Å": {"Cl146–Si10": 2.36, "Si145–Cl146": 2.59}, "angles_deg": {"Si145–Cl146–Si10": 134}, "imaginary_wavenumber_per_cm": 134, "stiff_vibrations_per_cm": [2151], "bonded_neighbours_Å": {"Si10": "Si26 2.31, Si9 2.50, Cl146 2.36, Ge22 2.38", "Si145": "H147 1.49, Si11 2.35, Si15 2.42, Cl146 2.59", "Cl146": "Si10 2.36, Si145 2.59"}, "loewdin_charges_e": {"Si10": 0.32, "Si145": 0.45, "Cl146": -0.21, "mean of all atoms": 0.04}, "gap_eV": {"r²SCAN+rVV10": 0.24, "HSE06-D3(BJ)": 0.47}, "dipole_e_Å": -0.24}, {"state": "the path's end", "is": "a minimum", "energy_eV": 0.04, "lengths_Å": {"Cl146–Si10": 2.08, "Si145–Cl146": 4.34}, "stiff_vibrations_per_cm": [2104], "bonded_neighbours_Å": {"Si10": "Cl146 2.08, Si26 2.35, Si9 2.40, Ge22 2.38", "Si145": "H147 1.50, Si15 2.33, Si11 2.34, Si27 2.50", "Cl146": "Si10 2.08"}, "loewdin_charges_e": {"Si10": 0.39, "Si145": 0.24, "Cl146": -0.24, "mean of all atoms": 0.04}, "moments_muB": {"cell": 0.0, "Si9": 0.58, "Ge7": -0.55}, "gap_eV": {"r²SCAN+rVV10": 0.53, "HSE06-D3(BJ)": 0.82}, "dipole_e_Å": -0.25, "other_bonds_since_the_reactants": "Si27–Si145 formed"}]}, "structures": {"about": "Positions in Å of the reacting groups and the atoms that hold them, with the vacuum along +z. The slab is periodic in its plane, so two bonded atoms may be printed a cell apart. The minima and saddles are r²SCAN+rVV10's.", "the path's start": "Si9 0.58 7.79 15.53; Si10 2.81 7.71 14.83; Si11 8.59 8.01 15.37; Si15 8.47 11.30 15.34; Ge22 3.76 5.65 14.22; Si26 3.69 9.71 14.04; Si27 7.94 9.63 13.79; Si145 7.71 9.63 16.90; Cl146 5.65 9.45 17.13; H147 8.25 9.68 18.28", "the saddle": "Si9 0.79 7.83 15.69; Si10 3.22 7.86 15.10; Si11 8.47 7.92 15.27; Si15 8.21 11.22 15.31; Ge22 3.78 5.73 14.18; Si26 3.69 9.78 13.91; Si27 7.90 9.57 13.70; Si145 7.24 9.42 16.60; Cl146 4.90 8.31 16.69; H147 7.05 9.44 18.09", "the path's end": "Si9 0.75 7.73 15.19; Si10 3.15 7.74 15.24; Si11 8.42 7.79 15.19; Si15 8.65 11.46 15.13; Ge22 3.71 5.68 14.17; Si26 3.69 9.70 14.06; Si27 7.82 9.61 13.77; Si145 7.61 9.71 16.26; Cl146 3.83 7.80 17.20; H147 6.11 9.66 16.20"}, "notes_on_the_results": {"doubts": ["A further relaxation, which began with an unpaired electron on each lone dangling bond, lowered the path's end by 0.12 eV in r²SCAN+rVV10, and the values use that form. The way to it wasn't calculated, and any other state with two such bonds may be too high by about as much.", "The search met a form of the surface 0.51 eV below the one that it began from, and energies count from the lower. A state that doesn't share that form may be too high by about as much.", "The path's start lies 0.51 eV above the surface before the step. No path up to it was converged, so a higher saddle may lie there."]}, "run_times": ["relaxations with the learned potential PET-MAD and D3(BJ) (147 atoms): 61 s on 8 vCPUs (AMD EPYC).", "r²SCAN+rVV10 relaxation in our DFT code, with the learned potential PET-MAD choosing the steps, 12 runs (147 to 150 atoms): 74 to 1,428 s each on 16 vCPUs (AMD EPYC, Intel Xeon).", "r²SCAN+rVV10 single point in our DFT code, with a search for lower electronic states, 13 runs (147 atoms): 274 to 808 s each on 16 vCPUs (AMD EPYC, AMD EPYC 9755, Intel Xeon, Intel Xeon 6975P-C).", "search for the step's paths with the learned potential PET-MAD and D3(BJ) (147 atoms): 1,123 s on 16 vCPUs (AMD EPYC).", "r²SCAN+rVV10 search for saddles and their ends in our DFT code, with the learned potential PET-MAD choosing the steps (147 atoms): 2,965 s on 16 vCPUs (Intel Xeon).", "rev-vdW-DF2 single point in our DFT code, with a search for lower electronic states (147 atoms): 142 s on 16 vCPUs (AMD EPYC).", "RPBE single point in our DFT code, with a search for lower electronic states (147 atoms): 137 s on 16 vCPUs (Intel Xeon).", "HSE06-D3(BJ) single point in our DFT code, with a search for lower electronic states (147 atoms): 33 s on one H100.", "rev-vdW-DF2 single points on 2 structures in our DFT code, with a search for lower electronic states, 2 runs (147 atoms): 247 to 446 s each on 16 vCPUs (AMD EPYC, Intel Xeon).", "RPBE single points on 2 structures in our DFT code, with a search for lower electronic states, 2 runs (147 atoms): 317 to 367 s each on 16 vCPUs (AMD EPYC).", "HSE06-D3(BJ) single points on 2 structures in our DFT code, with a search for lower electronic states, 2 runs (147 atoms): 56 to 62 s each on one H100.", "r²SCAN+rVV10 force constants by finite differences in our DFT code, 4 runs (147 atoms): 1,180 to 2,652 s each on 16 vCPUs (AMD EPYC, Intel Xeon, Intel Xeon 6975P-C).", "search for the lowest product with the learned potential PET-MAD and D3(BJ) (147 atoms): 877 s on 16 vCPUs (AMD EPYC)."]}